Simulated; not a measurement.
{"formula": "Gd2AsIBr", "space_group": "P3m1", "property": "magnetic ground state among collinear orders", "method": {"name": "r²SCAN+rVV10", "program": "dft", "known_error": "On compounds whose moments are Gd's in our tests, it told rightly whether a magnet has a net moment or is an antiferromagnet in 74 of 88, and gave a net moment to 14 of the 68 antiferromagnets. Its competing phases and elements may have used any of our builds. Put on one zero, their energies agreed within 0.13 meV per atom in nine of ten, but about one magnetic run in fifty ended in another state."}, "notes": ["The moments are spins alone, and a site's is that within a sphere whose radius is about 0.4 of its atom's shortest bond.", "A label such as Gd1 counts that element's sites, in the structure's order.", "The values with spin–orbit coupling rest on a further run, with no atom moved and the spins started along c. All the others leave it out.", "Without a U, r²SCAN+rVV10 can turn an insulating oxide or halide with moments into a metal."], "caution": "Some of these results are doubtful; see the notes after them.", "values": {"magnetic_order": "antiferromagnetic", "kind_of_order_is_decided_in_this_method": false, "net_moment_μB_per_formula_unit": 0.0, "site_moments_μB": {"Gd1": [7.04, -7.04], "Gd2": [7.05, -7.05]}, "with_spin_orbit": {"sizes_of_spin_moments_μB": {"Gd": 7.02}}, "without_it_on_the_same_k_points": {"sizes_of_spin_moments_μB": {"Gd": 7.05}}, "list_of_orders": [{"order": "the ground state's order (spins opposed in 1/3 of the Gd1–Gd2 pairs at 3.96 Å and 2/3 at 7.50 Å)", "energy_meV_per_magnetic_atom": -9.4}, {"order": "spins opposed in 1/3 of the Gd1–Gd2 pairs at 3.96 Å and 1/3 at 7.50 Å", "energy_meV_per_magnetic_atom": -9.4}, {"order": "spins opposed in all of the Gd1–Gd2 pairs at 3.96 Å and all at 7.50 Å", "energy_meV_per_magnetic_atom": -9.0}, {"order": "spins opposed in 2/3 of the Gd1–Gd2 pairs at 3.96 Å and 2/3 at 7.50 Å", "energy_meV_per_magnetic_atom": -7.8}, {"order": "parallel spins", "energy_meV_per_magnetic_atom": 0}]}, "structure": {"cell": {"a": 4.143, "c": 10.247}, "sites": [["Gd", "1a", 0, 0, 0], ["Gd", "1b", "1/3", "2/3", 0.3082], ["As", "1c", "2/3", "1/3", 0.1538], ["I", "1a", 0, 0, 0.5073], ["Br", "1b", "1/3", "2/3", 0.8275]], "relaxed_in": "r²SCAN+rVV10", "starting_structure": "a calculated one from the Open Quantum Materials Database"}, "ground_state": {"method": "r²SCAN+rVV10", "program": "dft", "energy_above_hull_meV_per_atom": 2}, "notes_on_the_results": {"notes": ["By their coarse meshes of k-points, the list's energies can be several meV off.", "The magnetic order is undecided, since the lowest states are too close to rank with confidence. One of them has a net moment of 7.2 μB per formula unit, and the values are for another. Spins are opposed in 1/3 of the Gd1–Gd2 pairs at 3.96 Å and in 2/3 of the Gd1–Gd1 pairs at 4.14 Å. The spins form alternating (011) layers, 3.4 Å apart.", "This is the lowest state found from ten collinear starts. The list's distances and energies, per Gd, are from rougher runs with fewer k-points, on the structure relaxed from parallel spins. With the two compared states relaxed and with the full k-points, this state lies 8.9 meV per Gd below parallel spins. The list leaves out further states, from −7.5 up.", "r²SCAN+rVV10 can choose the wrong magnetic order in a metal."]}}